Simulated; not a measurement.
{"formula": "CdGaON", "space_group": "Pca2_1", "property": "point defect", "of": {"defect": "O vacancy"}, "method": {"name": "r²SCAN supercell at one k-point, searched from several starting structures in PBEsol, relaxed in VASP, given its energies by single points in our DFT code, corrected for its size, and set against HSE06's band edges", "program": "VASP 6.6.1 for the supercells' structures, with our DFT code for their energies, our DFT code for the band edges and the permittivity, and pydefect 0.10.1 for the correction", "known_error": "Seven anion vacancies' levels were 0.6 eV from measured ones on average; formation energies were 0.5 eV off for Schottky and Frenkel pairs, nearly all in halides, and a like calculation of neutral oxygen vacancies was 0.8 eV off. All those tests but the oxygen vacancies' had VASP's energies for the supercells, and not our DFT code's. The cells weren't relaxed again in our DFT code, which would usually change the energies only slightly. A capture's relaxation and emission peak are more sensitive to that."}, "notes": ["Charges from +2 to 0 were calculated, in a supercell of 64 atoms whose images lie 10.5 Å apart. There, at one mean-value k-point, away from Γ, VASP relaxed seven defect structures with PBEsol, and then, with r²SCAN, the best at each charge that the defect held. A relaxation stops, often at its first step in the second functional, once it is predicted to gain under 4 meV more in the first or 8 meV in the second, and that gain is counted. One that runs out of steps may have up to 50 meV left. The size correction (after Kumagai and Oba) uses a static permittivity of 10.1 to 12.8 by axis.", "The remaining notes are on the crystal's structure and ground state.", "The gap of an oxide of Zn, Cd, In or tetravalent Sn in r²SCAN is often half the real one."], "caution": "Some of these results are doubtful; see the notes after them.", "values": {"host_band_gap_eV": 1.65, "stable_charges": [2, 0], "further_charges_may_be_stable": true, "transition_levels": [{"charges": "+2/0", "above_valence_band_eV": 1.0, "below_conduction_band_eV": 0.65}], "formation_energy_with_fermi_level_at_valence_band_top_eV": {"+2": -1.02, "+1": 0.05, "0": 0.99}, "formation_energy_with_fermi_level_in_mid_gap_eV": 0.63, "growth_for_these_energies": {"chemical_potentials_from_elements_at_0_K_eV": {"O": -2.61}, "in_equilibrium_with": ["the phases into which the crystal would decompose, in its place", "solid GaN from the Materials Project", "solid Ga₂O₃ from the Materials Project"]}}, "structure": {"cell": {"a": 5.803, "b": 6.92, "c": 5.347}, "sites": [["Cd", "4a", 0.0711, 0.1448, 0], ["Ga", "4a", 0.0909, 0.6051, 0.0097], ["O", "4a", 0.0479, 0.1516, 0.4268], ["N", "4a", 0.1042, 0.5937, 0.3694]], "relaxed_in": "r²SCAN", "starting_structure": "a calculated one from the Open Quantum Materials Database"}, "ground_state": {"method": "r²SCAN", "program": "our DFT code", "energy_above_hull_meV_per_atom": 51, "magnetic_order": "none"}, "notes_on_the_results": {"notes": ["Aligned by the mean electrostatic potential, HSE06's valence-band top lies 0.55 eV below r²SCAN's, and its conduction-band bottom 0.23 eV above r²SCAN's, whose gap is 0.87 eV with the supercell's settings. Unless it is said below, a deep level stays put while those edges move, so its depth changes by that edge's shift.", "The formation energies and levels are from single points in our DFT code with r²SCAN, at the same k-point, on the structures that VASP relaxed: the perfect cell's and the defect's at charges of +2, +1 and 0. The elements' energies are our DFT code's too, as the chemical potentials are. The structures, the spins, the orbitals that decide which states count and the relaxation that follows a capture are VASP's. So are r²SCAN's own gap and band edges above.", "The level (+2/0) takes more than one electron at once, but there the charge +1 lies 0.07 eV higher, so near that a negative U isn't shown.", "At a charge of +2, its nearest Ga (at first 1.92 Å away) moves about 0.35 Å outwards, and its 3 nearest Cd (at first 2.20 to 2.29 Å away) move about 0.25 Å outwards. At a charge of 0, its nearest Ga (at first 1.92 Å away) moves about 0.15 Å outwards, and its 3 nearest Cd (at first 2.20 to 2.29 Å away) move about 0.3 Å inwards.", "By these energies the crystal can't form from N₂ and O₂ at 1000 K and 1 bar (−1.03 eV for N and −1.10 eV for O), so, of the growths that its competing phases allow, the one that needs the least of those gases is taken, whether or not it is the best. These energies put the crystal 48 meV per atom above its competing phases of other formulas, so it is taken as level with them, which narrows the chemical potentials' range or fixes them.", "No figures are given for its capture of a hole at a charge of 0, since the runs don't settle how much energy the atoms then give to phonons.", "No run was made at a negative charge, since the search stops where PBEsol shows no level of the defect's own for more electrons, so such a state isn't ruled out.", "With the Fermi level less than 0.51 eV above the valence-band top its energy is below zero, so it would form until it had pushed the Fermi level back."]}, "run_times": {"this_property": ["Our DFT code, r²SCAN single point (16 atoms, 48 k-points): 13 s on 4 vCPUs (Intel Xeon 6975P-C).", "Our DFT code, HSE06 single point (16 atoms, 90 k-points): 99 s on 16 vCPUs (AMD EPYC).", "Our DFT code, r²SCAN single point with band energies (16 atoms, 108 k-points, bands at 4 k-points): 3 s on one H100 GPU.", "Our DFT code, r²SCAN DFPT Γ-point phonons, permittivity and Born charges with their ground state (16 atoms, 120 k-points, 1,188-point k-mesh for the density and further k-points of its own for the field's response): 8.2 min on 16 vCPUs (AMD EPYC).", "pydefect, finite-size charge corrections, 8 runs: 2 to 3 s each on 4 vCPUs, summing to 19 s.", "Our DFT code, r²SCAN single point, 4 runs (1 k-point): from 22 s (64 atoms) to 60 s (63 atoms, spin-polarised, charged cell) on 4 vCPUs (Intel Xeon), summing to 2.4 min.", "Its runs, timed or not, include those on the perfect crystal, and any on an element, but not those behind its hull of competing phases."]}}